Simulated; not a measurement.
{"formula": "CaCuSb", "space_group": "P6_3/mmc", "property": "electric field gradients and quadrupole couplings", "method": {"name": "r²SCAN", "program": "dft", "known_error": "In our tests on 74 crystals, 83 quadrupole couplings of various elements lay typically 10% from the measured ones, and within 25% four times in five, though small ones can be far off."}, "notes": ["The gradients are for atoms at rest. Vzz is the tensor's principal value of largest size. A coupling is the size of eQVzz/h, for the isotope's tabulated quadrupole moment Q (Stone, IAEA, INDC(NDS)-0833, 2021).", "Spin–orbit coupling is left out, which can move the gradients at and beside Sb. In our tests it moved some heavy elements' by next to nothing, and Bi's in Bi₂Se₃ by over half."], "caution": "Some of these results are doubtful; see the notes after them.", "structure": {"cell": {"a": 4.432, "c": 8.24}, "sites": [["Ca", "2a", 0, 0, 0], ["Cu", "2c", "1/3", "2/3", 0.25], ["Sb", "2d", "1/3", "2/3", 0.75]], "relaxed_in": "r²SCAN", "starting_structure": "a calculated one from the Open Quantum Materials Database"}, "values": {"sites": {"Ca": {"Vzz_1e21_V_per_m2": -0.15, "asymmetry": 0.0, "isotope": "43Ca", "quadrupole_coupling_size_MHz": 0.148, "highest_NQR_line_MHz": 0.032}, "Cu": {"Vzz_1e21_V_per_m2": 7.24, "asymmetry": 0.0, "Vzz_axis": "along c", "isotope": "63Cu", "quadrupole_coupling_size_MHz": 38.5, "highest_NQR_line_MHz": 19.3}, "Sb": {"Vzz_1e21_V_per_m2": -4.97, "asymmetry": 0.0, "isotope": "121Sb", "quadrupole_coupling_size_MHz": 65.2, "highest_NQR_line_MHz": 19.6}}}, "ground_state": {"method": "r²SCAN", "program": "dft", "energy_above_hull_meV_per_atom": 0, "magnetic_order": "none"}, "notes_on_the_results": {"notes": ["By Löwdin's projections, Cu's d orbitals hold 9.81 electrons, and dxy + dx²−y² − (dxz + dyz)/2 − dz² is −0.04, with z along the axis of Vzz. These counts move charge from anions to cations, so they compare only between sites with like neighbours, and to about 0.03 electron. A positive imbalance makes Vzz more positive, but uneven p orbitals, which aren't counted, often outweigh it.", "At Ca and Sb, a coarser mesh of k-points may change the gradient by up to a quarter, or by 0.04 × 10²¹ V/m² where it is small.", "The remaining notes are on the crystal's structure and ground state.", "The crystal's relaxation began in space group P6_3mc with 6 atoms in the primitive cell, and ended within 0.03 Å of the higher symmetry of space group P6_3/mmc.", "The ground state's bands, in r²SCAN, touch or overlap only slightly, and that functional can close a real gap.", "Spin–orbit coupling takes the ground state's density of states at the Fermi level from 0.02 to 0.06 per eV per atom."]}, "run_times": {"this_property": ["r²SCAN single point with electric field gradients (6 atoms, 3,610 k-points): 9 s on 16 vCPUs (AMD EPYC).", "r²SCAN single point with electric field gradients (6 atoms, 1,568 k-points): 20 s on 4 vCPUs (Intel Xeon).", "r²SCAN single point (6 atoms, 726 k-points): 17 s on 4 vCPUs (Intel Xeon).", "Together these used 4.9 vCPU-minutes."]}}